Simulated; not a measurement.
{"formula": "YMn2Ge2", "space_group": "I4/mmm", "property": "surface energy and work function", "of": {"face": "(1 0 3)", "termination": "Mn, with Ge at 0.26 Å beneath it as cut"}, "method": {"name": "r²SCAN on a slab", "program": "dft", "known_error": "In our r²SCAN tests on four faces of Fe and Ni, work functions were 0.25 to 1.0 eV too low, and Fe's mean surface energy matched measurement; other magnets' are untested."}, "notes": ["The slab was started in the crystal's magnetic order, and no other was tried at the face.", "The surface stress is rough: in our test on one face of a metal, it went from 0.8 to 1.9 N/m with the mesh and the thickness.", "The moments are sizes, for each element's outermost atoms, however deep those lie. Each is within a sphere whose radius is about 0.4 of its atom's shortest bond, so a change in that bond at the face changes the value by that alone.", "The cut breaks 18.0 Y–Mn (3.38 to 3.42 Å), 12.0 Y–Ge (3.14 to 3.15 Å), 6.0 Mn–Ge (2.49 to 2.52 Å), 6.0 Mn–Mn (2.88 Å) and 3.0 Ge–Ge (2.51 to 2.53 Å) bonds per nm², for the two new faces together.", "The slab is bare and stoichiometric. A learned potential (PET-OMat) chose its cut and starting positions, from which r²SCAN relaxed it. A reconstruction may have been missed, and no other thickness was tried.", "The remaining notes are on the crystal's structure and ground state.", "r²SCAN can give a metal moments that are too large, or that the real one lacks, and can choose the wrong order.", "r²SCAN's large moments on Mn made several metals' volumes over 5% too large in our tests."], "caution": "The crystal's structure or ground state is in some doubt; see the notes after the results.", "structure": {"cell": {"a": 4.079, "c": 10.883}, "sites": [["Y", "2a", 0, 0, 0], ["Mn", "4d", 0, 0.5, 0.25], ["Ge", "4e", 0, 0, 0.3843]], "relaxed_in": "r²SCAN", "starting_structure": "a calculated one from the Materials Project", "slab": {"atoms": 80, "thickness_A": 10.8, "surface_cell": {"a": 4.08, "b": 32.75, "gamma": 90.0}}}, "values": {"surface_energy_J_per_m2": 1.01, "work_function_eV": 3.92, "tensile_surface_stress_averaged_over_directions_N_per_m": 1.2, "outer_atoms_move_out_from_slab_middle_A": {"Mn": -0.14}, "moment_within_spheres_of_topmost_atoms_μB": {"Mn": 3.95}, "their_moment_within_spheres_in_the_crystal_μB": {"Mn": 3.53}}, "ground_state": {"method": "r²SCAN", "program": "dft", "energy_above_hull_meV_per_atom": 0, "magnetic_order": "antiferromagnetic"}, "notes_on_the_results": {"notes": ["The remaining notes are on the crystal's structure and ground state.", "In its magnetic order, a distortion shifts atoms by up to 0.03 Å, which is averaged out in the structure that is given."]}, "run_times": {"this_property": ["The learned potential PET-OMat, first guess at the structure, which DFT may not use (20 atoms): 13 s on 4 vCPUs (AMD EPYC).", "The learned potential PET-OMat, screening and relaxations of candidate slabs, 4 runs: from 42 s (at most 96 atoms, 1 face) to 87 s (at most 101 atoms, 2 faces) on 16 vCPUs, summing to 3.9 min.", "r²SCAN relaxation in a fixed cell, 3 runs (spin-polarised, cell with vacuum, 5 steps): from 7 s (40 atoms, 45 k-points) to 13 s (80 atoms, 18 k-points) on one H100 GPU, summing to 30 s.", "r²SCAN relaxation in a fixed cell (20 atoms, 81 k-points, spin-polarised, cell with vacuum, 5 steps): 4.9 min on 4 vCPUs (Intel Xeon 6975P-C).", "r²SCAN single point, 4 runs (spin-polarised): from 6 s (20 atoms, 714 k-points) to 10 s (80 atoms, 28 k-points, cell with vacuum) on one H100 GPU, summing to 31 s.", "r²SCAN single point, 3 runs (20 atoms, spin-polarised): from 4.1 min (588 k-points) to 6.4 min (672 k-points) on 4 vCPUs (Intel Xeon), summing to 17 min.", "r²SCAN single point (40 atoms, 294 k-points, spin-polarised): 2.7 min on 16 vCPUs (Intel Xeon).", "Together these used 3.2 vCPU-hours and 61 s of an H100.", "These runs were for 4 cuts of its faces together."]}}